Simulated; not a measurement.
{"formula": "LiFeHP2O7", "space_group": "P-1", "property": "relaxed structure and formation energy", "method": {"name": "r²SCAN+U (U = 2.5 eV on Fe)", "program": "dft", "known_error": "On oxides and halides with a U in our tests, it missed measured formation enthalpies by 0.03 eV per atom and volumes by 1% on average. Its competing phases and elements may have used any of our builds. Put on one zero, their energies agreed within 0.13 meV per atom in nine of ten, but about one magnetic run in fifty ended in another state."}, "notes": ["A learned potential took the relaxation's first steps, and DFT finished it. No distortion of lower symmetry was looked for, except any that an order of spins or orbitals brings, so the crystal may be unstable against one.", "The hull is built from a list of measured and predicted phases of these elements, in the same method. Most of those were relaxed by a learned potential and then loosely by DFT, which in a few left the potential's cell as it was.", "The energies of the metals with a U, and of O₂, F₂ and Cl₂, each have a shift that is fitted to measured formation enthalpies.", "A label such as P1 counts that element's sites, in the structure's order.", "The formation energy is relative to bcc Li, Fe's fitted energy, H₂ molecules, black P (measured enthalpies usually start from red P or else from white P, which lies higher) and O₂'s fitted energy.", "Our list of phases has no other structure of this formula, so none was compared.", "Its gap is called direct or indirect in the zone of the magnetic cell, which is twice as large as the crystal's primitive cell and folds its bands.", "In our tests on oxides, the gap in r²SCAN with a U missed measured ones by 0.5 eV on average, and was about as often too wide as too narrow.", "r²SCAN+U can choose the wrong magnetic order, or give one to a crystal that really has none."], "caution": "Some of these results are doubtful; see the notes after them.", "values": {"formation_energy_eV_per_atom": -2.215, "energy_above_hull_meV_per_atom": 16, "band_gap_eV": 3.62, "gap_is_direct": true, "least_direct_gap_eV": 3.62, "density_g_per_cm3": 3.13, "volume_Å3_per_atom": 10.5, "magnetic_order": "antiferromagnetic", "kind_of_order_is_decided_in_this_method": true, "net_moment_μB_per_formula_unit": 0.0, "dimensions_of_bonding": 3, "is_polar": false, "nearest_neighbours_Å": {"H–O": 1.02, "P–O": 1.5, "Li–O": 1.96, "Fe–O": 2.0}, "neighbours": {"Li": "5 O at 1.96 to 2.61 Å [2 more O at 2.94 to 3.01 Å]", "Fe": "6 O at 2.00 to 2.26 Å [FeO₆ octahedron, uneven bonds, angles 77 to 105°]", "H": "1 O at 1.02 Å, facing 1 O at 1.57 Å (O–H···O 167°)", "P1 and P2": "4 O at 1.50 to 1.63 Å", "O1": "1 P at 1.51 Å and 2 Fe at 2.16 and 2.20 Å", "O2": "1 P at 1.51 Å, 2 Li at 2.06 and 2.22 Å and 1 Fe at 2.26 Å", "O3": "1 P at 1.53 Å, 1 Fe at 2.07 Å (P–O–Fe 129°) and 1 Li at 2.61 Å", "O4": "1 P at 1.51 Å, 1 Li at 1.96 Å and 1 Fe at 2.18 Å", "O5": "2 P at 1.58 and 1.63 Å (136° apart)", "O6": "1 H at 1.02 Å, 1 P at 1.57 Å and 1 Li at 2.41 Å", "O7": "1 P at 1.50 Å and 1 Fe at 2.00 Å (P–O–Fe 135°)"}, "shortest_distances_of_other_pairs_Å": {"Li–Li": 2.97, "Li–Fe": 3.09, "Fe–Fe": 3.4}, "lowest_mixture_of_other_formulas": [{"formula": "LiFe2P3O10", "space_group": "P2_1/m", "share_of_atoms": 0.667, "formation_energy_eV_per_atom": -2.332, "structure_is_from": "the Materials Project"}, {"formula": "LiH2PO4", "space_group": "Pna2_1", "share_of_atoms": 0.333, "formation_energy_eV_per_atom": -2.031, "structure_is_from": "the Materials Project"}], "energy_above_that_mixture_meV_per_atom": 16}, "structure": {"cell": {"a": 6.363, "b": 6.484, "c": 6.576, "alpha": 88.04, "beta": 69.92, "gamma": 81.69}, "sites": [["Li", "2i", 0.2181, 0.3921, 0.3519], ["Fe", "2i", 0.103, 0.1499, 0.7804], ["H", "2i", 0.3488, 0.6585, 0.9946], ["P", "2i", 0.2206, 0.6581, 0.7329], ["P", "2i", 0.3563, 0.893, 0.3225], ["O", "2i", 0.0492, 0.8315, 0.8642], ["O", "2i", 0.1171, 0.4843, 0.6714], ["O", "2i", 0.2251, 0.7755, 0.219], ["O", "2i", 0.2271, 0.0982, 0.4301], ["O", "2i", 0.3851, 0.7408, 0.5173], ["O", "2i", 0.3925, 0.5788, 0.8523], ["O", "2i", 0.4039, 0.1006, 0.8215]], "relaxed_in": "r²SCAN+U (U = 2.5 eV on Fe)", "before_relaxation": {"source": "a calculated one from the Materials Project", "space_group": "P-1", "cell": {"a": 6.441, "b": 6.609, "c": 6.663, "alpha": 89.1, "beta": 69.89, "gamma": 82.24}, "sites": [["Li", "2i", 0.2211, 0.3836, 0.3534], ["Fe", "2i", 0.1027, 0.1485, 0.7812], ["H", "2i", 0.3464, 0.6645, 0.9946], ["P", "2i", 0.2202, 0.6591, 0.7322], ["P", "2i", 0.3563, 0.8896, 0.3234], ["O", "2i", 0.0491, 0.8316, 0.864], ["O", "2i", 0.1169, 0.4838, 0.6742], ["O", "2i", 0.2258, 0.7764, 0.2151], ["O", "2i", 0.229, 0.0929, 0.4333], ["O", "2i", 0.3809, 0.7383, 0.5154], ["O", "2i", 0.3942, 0.5869, 0.8482], ["O", "2i", 0.4042, 0.1063, 0.8188]]}}, "notes_on_the_results": {"notes": ["Through its 5 O, Li shares edges with 1 Li and 2 Fe, and corners with 5 P. Through its 6 O, Fe shares edges with 2 Li and 1 Fe, and corners with 6 P. Through its 4 O, P1 shares corners with 3 Li, 3 Fe and 1 P (P–O–P 136°). Through its 4 O, P2 shares corners with 2 Li, 3 Fe and 1 P (P–O–P 136°).", "Occupations of the d shells' natural orbitals, out of 1 for each spin, with U = 2.5 eV on Fe: Fe, majority 1.00 × 3, 0.99 × 2 and minority 0.99, 0.11, 0.06, 0.03 × 2.", "The electrons with a U may settle in several states, and this is the lowest that a search found in this cell."]}, "run_times": {"relaxation_and_ground_state": ["The learned potential PET-OMat, first guess at the structure, which DFT may not use (24 atoms): 7 s on 4 vCPUs (AMD EPYC).", "r²SCAN+U single point, 31 runs (spin-polarised): from 6 s (24 atoms, 48 k-points) to 74 s (48 atoms, 90 k-points) on 16 vCPUs, summing to 8.4 min.", "r²SCAN+U single point (24 atoms, 3×3×3 k-mesh, light settings): 13 s on 4 vCPUs (Intel Xeon).", "r²SCAN+U search for the lowest filling of the orbitals (24 atoms, 12 k-points, spin-polarised, light settings): 1.8 min on 4 vCPUs (Intel Xeon).", "r²SCAN+U search for the lowest filling of the orbitals (48 atoms, 6 k-points, spin-polarised, light settings): 15 s on 16 vCPUs (Intel Xeon).", "r²SCAN+U relaxation (24 atoms, 36 k-points, spin-polarised, 9 steps): 14 s on 16 vCPUs (AMD EPYC).", "r²SCAN+U single point with band energies, 2 runs (48 atoms, 90 k-points, spin-polarised): 44 s (bands at 61 k-points) and 90 s (bands at 86 k-points) on 16 vCPUs.", "Together these used 3.1 vCPU-hours."]}}